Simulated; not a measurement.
{"formula": "Mg3Bi2", "space_group": "P-3m1", "property": "relaxed structure and ground state", "method": {"name": "r²SCAN", "program": "VASP 6.6.1", "in_general": "The crystal is relaxed with density functional theory in VASP, a plane-wave PAW code, using r²SCAN, a meta-GGA functional, with spin. DFT starts from a learned potential's guess (PET-MAD or PET-OMat) where that lies near the starting structure, and from the starting structure too where the guess goes far. A few collinear magnetic orders are tried wherever a moment survives, and the relaxation keeps the starting symmetry unless such an order lowers it. All this is at 0 K, for perfectly ordered crystals, without zero-point energy, spin–orbit coupling, a Hubbard U or long-range dispersion forces. VASP gives the energies, forces and stresses, and our own optimiser moves the atoms and the cell, with the stress corrected for the finite cutoff.", "caveats": ["Spin–orbit coupling, which is left out, may narrow or close this gap. In our tests on 266 insulators with bismuth, pooled over methods from PBE and r²SCAN to hybrids and G₀W₀, it took 0.45 eV off the gap in the median, and up to 1.7."]}, "structure": {"cell": {"a": 4.657, "c": 7.397}, "sites": [["Mg", "1a", 0, 0, 0], ["Mg", "2d", "1/3", "2/3", 0.3711], ["Bi", "2d", "1/3", "2/3", 0.7763]], "relaxed_in": "r²SCAN", "starting_structure": "a calculated one from the Materials Project", "before_relaxation": {"space_group": "P-3m1", "cell": {"a": 4.676, "c": 7.407}, "sites": [["Mg", "1a", 0, 0, 0], ["Mg", "2d", "1/3", "2/3", 0.37], ["Bi", "2d", "1/3", "2/3", 0.777]]}}, "values": {"volume_Å3_per_atom": 27.78, "density_g_per_cm3": 5.87, "formation_energy_eV_per_atom": -0.316, "cohesive_energy_eV_per_atom": 2.25, "band_gap_eV": 0.25, "least_direct_gap_eV": 0.42, "magnetic_order": "none"}, "notes_on_the_results": {"notes": ["Relaxed Mg₃Bi₂: space group P-3m1, 5 atoms in the primitive cell, 27.78 Å³ per atom, 5.87 g/cm³", "Neighbours: Mg1 has 6 Bi at 3.16 Å [octahedron, angles 85 to 95°]. Mg2 has 4 Bi (3 at 2.90 and 1 at 3.00 Å) and 3 Mg at 3.30 Å. Bi has 7 Mg (3 at 2.90, 1 at 3.00 and 3 at 3.16 Å).", "Formation energy: −0.316 eV per atom, from hcp Mg (space group P6_3/mmc) and rhombohedral Bi (space group R-3m).", "Magnetism: no moments survive from a start with parallel spins.", "Band gap (r²SCAN): 0.25 eV, indirect, from Γ to a point near k = (0.42, 0, 0.34). The least direct gap is 0.42 eV, at Γ. Spin–orbit coupling, which is left out, may narrow or close this gap. In our tests on 266 insulators with bismuth, pooled over methods from PBE and r²SCAN to hybrids and G₀W₀, it took 0.45 eV off the gap in the median, and up to 1.7. Here k is in the reciprocal axes of the conventional cell."]}, "run_times": {"this_calculation": ["VASP, r²SCAN single point, 2 runs (5 atoms): 36 s (196 k-points) and 50 s (36 k-points, spin-polarised, light settings) on 4 vCPUs (AMD EPYC).", "The learned potential PET-OMat, finite-difference Hessian to precondition DFT's relaxation, 2 runs (5 atoms): 9 to 12 s each on 4 vCPUs (AMD EPYC).", "VASP, r²SCAN relaxation (5 atoms, 100 k-points, 3 steps): 2.8 min on 4 vCPUs (AMD EPYC).", "VASP, r²SCAN relaxation (5 atoms, 196 k-points, 4 steps): 1.9 min on 16 vCPUs (Intel Xeon).", "VASP, r²SCAN single point with band energies, 3 runs (5 atoms, 196 k-points): from 69 s (bands at 4 k-points) to 5.3 min (bands at 215 k-points) on 4 vCPUs (AMD EPYC), summing to 8.6 min.", "Together these used 83 vCPU-minutes."]}}